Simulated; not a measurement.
{"formula": "MnIrZn4", "space_group": "Cmcm", "property": "magnetic ground state among collinear orders", "method": {"name": "r²SCAN", "program": "dft", "known_error": "On metals of V to Ni other than oxides and halides in our tests, it told rightly whether a magnet has a net moment or is an antiferromagnet in 82 of 96, made strong magnets' net moments 14% too large on average, and gave moments to 13 of 22 that have no magnetic order. Its competing phases and elements may have used any of our builds. Put on one zero, their energies agreed within 0.13 meV per atom in nine of ten, but about one magnetic run in fifty ended in another state."}, "notes": ["The moments are spins alone, and a site's is that within a sphere whose radius is about 0.4 of its atom's shortest bond.", "The values with spin–orbit coupling rest on a further run, with no atom moved and the spins started along c. All the others leave it out.", "Plain r²SCAN's moments in the antiferromagnetic metals that we tested were about right where the measured ones are large, but 1 to 2 μB too high where those are about 2 μB or less. Plain r²SCAN also gives moments, small or large, to many metals that have no magnetic order."], "caution": "Some of these results are doubtful; see the notes after them.", "values": {"magnetic_order": "antiferromagnetic", "kind_of_order_is_decided_in_this_method": true, "net_moment_μB_per_formula_unit": 0.0, "site_moments_μB": {"Mn": [3.89, -3.89], "Ir": [0.06, -0.06]}, "with_spin_orbit": {"sizes_of_spin_moments_μB": {"Mn": 3.88}}, "without_it_on_the_same_k_points": {"sizes_of_spin_moments_μB": {"Mn": 3.89}}, "list_of_orders": [{"order": "the ground state's order (spins opposed in none of the Mn–Mn pairs at 4.10 Å and half at 5.11 Å)", "energy_meV_per_magnetic_atom": -85}, {"order": "spins opposed in none of the Mn–Mn pairs at 4.10 Å and all at 5.11 Å", "energy_meV_per_magnetic_atom": -39}, {"order": "spins opposed in all of the Mn–Mn pairs at 4.10 Å and half at 5.11 Å", "energy_meV_per_magnetic_atom": -34}, {"order": "spins opposed in all of the Mn–Mn pairs at 4.10 Å and all at 5.11 Å", "energy_meV_per_magnetic_atom": -4.1}, {"order": "parallel spins", "energy_meV_per_magnetic_atom": 0}]}, "structure": {"cell": {"a": 5.349, "b": 14.614, "c": 4.228}, "sites": [["Mn", "4c", 0, 0.1204, 0.25], ["Ir", "4c", 0, 0.6296, 0.25], ["Zn", "8g", 0.2384, 0.4583, 0.25], ["Zn", "8g", 0.2478, 0.2922, 0.25]], "relaxed_in": "r²SCAN", "starting_structure": "a calculated one from the Alexandria database"}, "ground_state": {"method": "r²SCAN", "program": "dft", "energy_above_hull_meV_per_atom": 7}, "notes_on_the_results": {"notes": ["By their coarse meshes of k-points, the list's energies can be several meV off.", "Spins are parallel out to 4.23 Å, and opposed in half of the Mn–Mn pairs at 5.10 Å and in all at 5.35 Å. The spins form (110) layers 1.2 to 3.8 Å apart, two up and two down.", "This is the lowest state found from eight collinear starts. The list's distances and energies, per Mn, are from rougher runs with fewer k-points, on the structure relaxed from parallel spins. With the two compared states relaxed and with the full k-points, this state lies 91 meV per Mn below parallel spins. The list leaves out further states, from +9.8 up."]}}